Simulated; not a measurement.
{"defect": "interstitial H", "place": "1.5 Å into the amorphous SiO₂ from interface 2, β-Ga₂O₃(-201) over amorphous SiO₂", "stack": "amorphous SiO₂ on β-Ga₂O₃(-201)", "series": ["interstitial H in a stack of amorphous SiO₂ on β-Ga₂O₃(-201), by its depth at interface 2, β-Ga₂O₃(-201) over amorphous SiO₂"], "model": "The clean cell has 249 atoms and is 10.6 × 10.6 Å in the plane. It repeats 14 Å of β-Ga₂O₃ and 13 Å of amorphous SiO₂, with no vacuum. The periodic stack has 14 Å of β-Ga₂O₃(-201), at its own lattice, and 13 Å of amorphous SiO₂, with two abrupt interfaces and no hydrogen. The glass was melted and quenched between the crystal's faces, with springs to keep the crystal whole, on the learned potential NEP89, and then annealed on the learned potential PET-MAD, while a restraint kept the layers from polarising along the normal. This one was chosen from 8 that r²SCAN relaxed, by their energies, gaps, built-in fields and odd coordinations. r²SCAN aged it by keeping whichever of 210 local disturbances lowered it, and relaxed its atoms and its period. In r²SCAN its highest filled orbital is a tail state, mostly on one O atom. It is one model of many possible local structures. In HSE06 the clean stack has filled states on O up to 0.4 eV over the crystal's valence edge, which can take a hole from a defect.", "method": "Plane-wave PAW DFT in our DFT code, with waves that fade out about a cutoff of 510 eV and end at 561, the one k-point (¼, ¼, ¼) and 0.01 eV of Gaussian smearing. The meta-GGA r²SCAN and the screened hybrid HSE06 each relaxed all the atoms, at a fixed lattice. The learned potential PET-MAD, which knows no charge, relaxed 74 starts near this site and proposed 26 forms. Rough neutral single points, and then the relaxed states' orbitals, suggested which charges could be stable with the Fermi level between about -0.4 and 5.8 eV on HSE06's scale below. No charge past ±4 was tried, nor past ±2 in a cell that differs from the clean one only by an O atom or an added H. r²SCAN relaxed the likeliest forms, and some that were built by rule, with the charge +1, 0 or −1. In each charge that it held, it also relaxed any new form among the lowest two that another learned potential found from those forms and 32 or more distortions. That search had two rounds, whose starts and forms are counted together, repeats included. The second had more and other distortions, and handed up to twice as many forms to r²SCAN. HSE06 relaxed the lowest of them and further starts, with the charge +1, 0 or −1. Each charge's lowest state was then solved again, in every functional, with a free spin and a search for lower electronic states. A charge counts only if it stays at the defect. Its periodic images are removed by this study's own solution of Komsa and Pasquarello's model, with a Gaussian charge and a fitted dipole between layers of calculated permittivity, lined up at the far atoms. As a check, HSE06 relaxed each state again in a cell of twice the area, without that search. A layer's band edges are calculated apart, in the same functional on a k-mesh, and lined up by the potential at its inner atoms. They are the bulk material's, and lack a thin layer's confinement, though a monolayer's are those of the lone sheet. A crystal's have r²SCAN's shift from spin–orbit coupling, which nothing else has, and a glass's lie in the tails of its bands. No energy has vibrations or temperature.", "known_errors": "Against 10 measured levels of dangling bonds at Si and SiC under SiO₂, HSE06 was 0.58 eV off on average (28% of the gap). That failed our check, as it did no better between like cases than predicting no change. On Si its +1/0 levels were on average 0.31 eV too low (28%), and its 0/−1 levels 0.13 eV too high (12%). On SiC those of a C adatom over a second-layer C, which may not be the measured centre, were 2.01 eV too high (62%). Against 46 measured levels of main-group defects in bulk crystals, placed in the middle of such stacks' channels, HSE06 gave a value for 43, and was 0.13 eV off on average (7% of the gap). That missed our marks, but beat predicting no change between like cases. Against 24 measured levels of transition metals placed likewise, HSE06 was 0.18 eV off on average (13% of the gap). That passed our check. Against 9 measured levels in insulators, which are less surely assigned, HSE06 gave a value for 7, and was 0.54 eV off on average (8% of the insulator's calculated gap), mostly too low. That missed our marks, but beat predicting no change between like cases. Against 36 measured valence offsets at insulators, HSE06 was 0.73 eV off on average (36% of their size), mostly too low. That missed our marks, but beat predicting no change between like cases. HSE06's isotropic hyperfine couplings were a median of 22% from 9 measured ones. That missed our marks, but beat predicting no change between like cases. This stack's HSE06 barrier for holes from β-Ga₂O₃ into amorphous SiO₂, as a mean over its interfaces, is 0.39 eV (39%) under the median of 3 laboratories' measurements, which span 0.8 eV. A 4×4 k-mesh moved r²SCAN's formation energies of seven defects by up to 0.03 eV (about 1%) in a stack on Si that is 12 Å wide, and a Si vacancy's by 0.18 eV (about 5%) in one of 11 Å. The search for forms had one round unless the method says two, and it can miss a lower one, above all in a glass. After one round, a harder search put some charge over 0.1 eV lower in r²SCAN in 18 of 70 random defects, by 0.55 eV on average (19% of those formation energies) and up to 1.3. After two, a third round did so in 8 of 50 others, by 0.47 eV on average (23% of those formation energies) and up to 1.0. A state with fewer than two unpaired electrons had our DFT code's light search for lower electronic states, and its standard one lowered none of 180 such states. In 139 defects, VASP's r²SCAN levels on the same structures differed by 0.02 eV on average (0.8% of the first layer's HSE06 gap).", "notes": ["In HSE06's charge 0 the H is no atom or hydride, but still a proton on an anion, and each electron beyond charge +1 lies on the stack's own atoms beside it.", "The defect may have further levels in its own layer's wider gap, since a charge whose orbital lies in the bands of β-Ga₂O₃ can't be kept on it here.", "At a level outside the gap of β-Ga₂O₃, one of the two charges would in time give its carrier to those bands. It stays at the defect here, since this thin cell's gap is wider or its own atoms hold it."], "conventions": "Edges, levels and orbitals count from each functional's own valence edge of β-Ga₂O₃, where that layer comes nearest to the defect. A formation energy has the Fermi level there, and exchanges atoms with H₂ molecules. Atoms keep their numbers in the clean stack. The near atoms' places count from the defect's centre, with z across the layers. Each is at its periodic image nearest that, so a bond may cross the cell's edge. An IAO charge is an atom's charge in our DFT code's intrinsic atomic orbitals. A distortion includes any shift of whole layers against each other, which so small a cell can exaggerate.", "band_edges_eV": {"HSE06": {"β-Ga₂O₃": {"valence": 0.0, "conduction": 4.19}, "amorphous SiO₂": {"valence": -0.41, "conduction": 7.07}}, "HISS": {"β-Ga₂O₃": {"valence": 0.0, "conduction": 5.35}, "amorphous SiO₂": {"valence": -0.42, "conduction": 8.13}}, "TASK": {"β-Ga₂O₃": {"valence": 0.0, "conduction": 4.22}, "amorphous SiO₂": {"valence": -0.47, "conduction": 8.03}}, "r²SCAN": {"β-Ga₂O₃": {"valence": 0.0, "conduction": 3.02}, "amorphous SiO₂": {"valence": -0.38, "conduction": 5.98}}, "G₀W₀ from HSE06, in the bulk crystal, on HSE06's scale, with no like correction to the defect's levels": {"known_error": "G₀W₀'s edges aren't shown to be better than the hybrids'. It has no vertex terms or vibrations, its gap of Si is 1.41 eV, or 26% over the 1.12 measured at room temperature, and a start from r²SCAN made seven crystals' gaps 6 to 15% narrower.", "β-Ga₂O₃": {"valence": -1.09, "conduction": 4.38}}}, "lowest held charges as the Fermi level rises through the gap of β-Ga₂O₃": {"HSE06": ["+1", "−1"], "HISS": ["+1", "−1"], "TASK": ["+1", "−1"], "r²SCAN": ["+1", "−1"]}, "charge_transition_levels": [{"charges": "+1/0", "eV": {"HSE06": 4.57, "HISS": 5.32, "TASK": 3.86, "r²SCAN": 3.57}, "against β-Ga₂O₃": {"over the conduction edge": ["HSE06", "r²SCAN"], "in the gap": ["HISS", "TASK"]}, "in_HSE06": {"both_charges_can_be_the_lowest": false, "note": "The two charges differ in their bonds, so the distortion and any relaxation energy include that rebonding, which may have a barrier.", "from the edges of β-Ga₂O₃, eV": {"over_valence": 4.57, "under_conduction": -0.38}, "from the edges of amorphous SiO₂, eV": {"over_valence": 4.97, "under_conduction": 2.5}, "at the fixed atoms of charge 0": {"vertical_level_eV": 2.52, "relaxation_energy_eV": 2.05}, "eV in a cell of twice the area": 4.51}}, {"charges": "+1/−1", "eV": {"HSE06": 3.73, "HISS": 4.44, "TASK": 2.9, "r²SCAN": 2.76}, "against β-Ga₂O₃": {"in the gap": ["HSE06", "HISS", "TASK", "r²SCAN"]}, "in_HSE06": {"both_charges_can_be_the_lowest": true, "mass_weighted_distortion_angstrom_root_u": 11.2, "note": "The two charges differ in their bonds, so the distortion and any relaxation energy include that rebonding, which may have a barrier.", "from the edges of β-Ga₂O₃, eV": {"over_valence": 3.73, "under_conduction": 0.46}, "from the edges of amorphous SiO₂, eV": {"over_valence": 4.14, "under_conduction": 3.33}, "eV in a cell of twice the area": 3.74}}, {"charges": "0/−1", "eV": {"HSE06": 2.9, "HISS": 3.57, "TASK": 1.93, "r²SCAN": 1.94}, "against β-Ga₂O₃": {"in the gap": ["HSE06", "HISS", "TASK", "r²SCAN"]}, "in_HSE06": {"both_charges_can_be_the_lowest": false, "note": "The two charges differ in their bonds, so the distortion and any relaxation energy include that rebonding, which may have a barrier.", "from the edges of β-Ga₂O₃, eV": {"over_valence": 2.9, "under_conduction": 1.29}, "from the edges of amorphous SiO₂, eV": {"over_valence": 3.3, "under_conduction": 4.17}, "at the fixed atoms of charge −1": {"vertical_level_eV": 0.62, "relaxation_energy_eV": 2.28}, "eV in a cell of twice the area": 2.98}}], "U = E(q+1) + E(q−1) − 2E(q), in eV, by q": {"0": {"HSE06": -1.67, "HISS": -1.75, "TASK": -1.93, "r²SCAN": -1.63}}, "charge_states": [{"charge": "+1", "formation_energy_eV": {"HSE06": -3.46, "HISS": -4.18, "r²SCAN": -2.49}, "in_HSE06": {"net_spin_moment_mu_B": 0, "atoms": [{"atom": "H250", "bonds_angstrom": {"O199": 0.965}, "iao_charge": 0.43}, {"atom": "Ga1", "bonds_angstrom": {"O133": 1.787, "O150": 1.799, "O146": 1.803, "O106": 2.068}, "bond_angles_degrees": [84.8, 86.6, 117.1, 117.4, 119.7, 122.8], "iao_charge": 1.16, "iao_charge_in_the_clean_stack": 1.19}, {"atom": "O199", "bonds_angstrom": {"H250": 0.965, "Si172": 1.737, "Ga5": 1.97}, "bond_angles_degrees": [112.7, 117.0, 127.8], "iao_charge": -0.73, "iao_charge_in_the_clean_stack": -0.81}], "new_bonds_angstrom": {"Ga1–O106": 2.07, "O199–H250": 0.96}, "broken_bonds_angstrom": {"Ga1–O199": 3.13}, "largest_move_of_a_host_atom_angstrom": {"within 5 Å": 0.84, "beyond": 0.29}, "included_correction_for_periodic_images_eV": 0.01, "near_atoms_angstrom": {"H250": [-0.1, -0.11, 0.03], "O199": [-0.04, 0.27, 0.91], "Si172": [-1.17, 1.57, 1.16], "O242": [-2.18, 1.16, -0.01], "O229": [1.1, -1.48, -1.85], "Ga5": [1.46, 0.14, 2.18], "O238": [-0.23, 2.78, 0.66], "O146": [1.12, -1.59, 2.51], "Si151": [0.57, -2.89, -1.22], "O216": [-1.02, -2.96, -0.9], "O134": [0.43, 1.36, 3.06], "Si177": [-2.69, 1.61, -1.47], "O186": [1.33, -3.21, 0.18], "O133": [-1.79, -0.76, 3.02], "Ga1": [-0.57, -2.07, 2.91], "O249": [-2.69, 0.31, -2.42], "O217": [-1.65, 2.74, -2.01], "O150": [-1.17, -3.71, 2.48], "O106": [0.27, -2.95, 4.58]}}, "change of HSE06's formation energy in a cell of twice the area, eV": 0.01, "higher_forms_without_the_electronic_search": {"HSE06": [{"eV_higher": 0.07, "net_spin_moment_mu_B": 0, "new_bonds_angstrom": {"O147–H250": 0.97}, "broken_bonds_angstrom": {"Ga13–O147": 2.75}}], "r²SCAN": [{"eV_higher": 0.06, "net_spin_moment_mu_B": 0, "new_bonds_angstrom": {"O147–H250": 0.97}, "broken_bonds_angstrom": {"Ga13–O147": 2.68}}, {"eV_higher": 0.26, "net_spin_moment_mu_B": 0, "new_bonds_angstrom": {"Ga1–O106": 2.13, "O134–Si172": 1.7, "O199–H250": 0.96}, "broken_bonds_angstrom": {"Ga1–O199": 4.04, "Ga10–O134": 2.56, "Si172–O199": 2.79}}, {"eV_higher": 0.48, "net_spin_moment_mu_B": 0, "new_bonds_angstrom": {"O134–Si172": 1.85, "O242–H250": 0.97}}, {"eV_higher": 0.67, "net_spin_moment_mu_B": 0, "new_bonds_angstrom": {"Ga1–O106": 2.17, "O134–Si172": 1.9, "O242–H250": 0.97}, "broken_bonds_angstrom": {"Ga1–O199": 3.01}}]}}, {"charge": "0", "formation_energy_eV": {"HSE06": 1.11, "HISS": 1.13, "r²SCAN": 1.08}, "in_HSE06": {"net_spin_moment_mu_B": 1, "atoms": [{"atom": "H250", "bonds_angstrom": {"O199": 0.965}, "iao_charge": 0.43}, {"atom": "Ga1", "bonds_angstrom": {"O133": 1.874, "O150": 1.879, "O146": 1.892}, "bond_angles_degrees": [102.4, 105.2, 106.0], "iao_charge": 0.77, "iao_charge_in_the_clean_stack": 1.19}, {"atom": "O199", "bonds_angstrom": {"H250": 0.965, "Si172": 1.745, "Ga5": 1.992}, "bond_angles_degrees": [113.6, 116.6, 129.6], "iao_charge": -0.72, "iao_charge_in_the_clean_stack": -0.81}], "new_bonds_angstrom": {"O199–H250": 0.96}, "broken_bonds_angstrom": {"Ga1–O199": 2.69}, "largest_move_of_a_host_atom_angstrom": {"within 5 Å": 0.55, "beyond": 0.33}, "hirshfeld_spins": {"Ga1": 0.53}, "hyperfine_couplings_MHz": [{"atom": "Ga1", "isotope": "Ga-69", "isotropic": 4589.6, "principal_values": [4498.0, 4500.6, 4770.2]}, {"atom": "O150", "isotope": "O-17", "isotropic": -106.3, "principal_values": [-128.4, -95.7, -94.9]}, {"atom": "O133", "isotope": "O-17", "isotropic": -87.9, "principal_values": [-107.8, -77.9, -77.8]}, {"atom": "O146", "isotope": "O-17", "isotropic": -60.8, "principal_values": [-74.9, -54.0, -53.6]}], "localised_orbitals": [{"eV": 3.29, "spin": "up", "filling": 1.0, "share_on_the_near_atoms": 0.79, "largest_shares": {"Ga1": 0.49, "O150": 0.08, "O133": 0.08}}], "included_correction_for_periodic_images_eV": 0.0, "near_atoms_angstrom": {"H250": [0.0, 0.0, 0.0], "O199": [0.07, 0.39, 0.88], "Si172": [-1.12, 1.63, 1.19], "O242": [-2.13, 1.16, 0.03], "O229": [1.1, -1.48, -1.86], "Ga5": [1.46, 0.11, 2.28], "Ga1": [-0.79, -1.91, 1.98], "O238": [-0.27, 2.88, 0.63], "Si151": [0.54, -2.88, -1.24], "O146": [0.97, -1.57, 2.61], "O216": [-1.06, -2.96, -1.05], "O134": [0.4, 1.41, 3.03], "Si177": [-2.66, 1.59, -1.42], "O186": [1.26, -3.2, 0.19], "O249": [-2.69, 0.28, -2.37], "O133": [-1.81, -0.73, 3.02], "O217": [-1.62, 2.69, -2.02], "O150": [-1.24, -3.63, 2.59]}}, "change of HSE06's formation energy in a cell of twice the area, eV": -0.04, "higher_forms_without_the_electronic_search": {"HSE06": [{"eV_higher": 0.14, "net_spin_moment_mu_B": 1, "new_bonds_angstrom": {"Ga1–O106": 2.11, "O199–H250": 0.96}, "broken_bonds_angstrom": {"Ga1–O199": 2.89, "Ga5–O199": 2.44}}], "r²SCAN": [{"eV_higher": 0.13, "net_spin_moment_mu_B": 1, "new_bonds_angstrom": {"Ga1–O106": 2.12, "O199–H250": 0.97}, "broken_bonds_angstrom": {"Ga1–O199": 2.88, "Ga5–O199": 2.43}}, {"eV_higher": 0.91, "net_spin_moment_mu_B": 1, "new_bonds_angstrom": {"Ga5–H250": 1.81}}]}}, {"charge": "−1", "formation_energy_eV": {"HSE06": 4.01, "HISS": 4.7, "r²SCAN": 3.02}, "in_HSE06": {"net_spin_moment_mu_B": 0, "atoms": [{"atom": "H250", "bonds_angstrom": {"Ga5": 1.536}, "iao_charge": -0.12}, {"atom": "Ga5", "bonds_angstrom": {"H250": 1.536, "O146": 1.874, "O147": 1.898, "O134": 1.923}, "bond_angles_degrees": [98.2, 99.1, 101.2, 105.6, 122.3, 126.1], "iao_charge": 0.89, "iao_charge_in_the_clean_stack": 1.21}, {"atom": "O199", "bonds_angstrom": {"Si172": 1.62, "Ga1": 1.884}, "bond_angles_degrees": [136.2], "iao_charge": -0.86, "iao_charge_in_the_clean_stack": -0.81}], "new_bonds_angstrom": {"Ga5–H250": 1.54}, "broken_bonds_angstrom": {"Ga5–O199": 2.45}, "largest_move_of_a_host_atom_angstrom": {"within 5 Å": 0.53, "beyond": 0.37}, "localised_orbitals": [{"eV": 1.21, "spin": "both", "filling": 1.0, "share_on_the_near_atoms": 0.84, "largest_shares": {"H250": 0.37, "O147": 0.16, "O199": 0.12, "Ga5": 0.07}}], "included_correction_for_periodic_images_eV": 0.05, "near_atoms_angstrom": {"O199": [-0.74, -0.08, 1.06], "H250": [1.75, 0.63, 0.39], "Si172": [-1.38, 1.4, 1.19], "Ga5": [1.56, 0.24, 1.86], "O238": [-0.31, 2.56, 0.73], "O229": [1.13, -1.58, -1.89], "Ga1": [-0.67, -1.63, 2.14], "O242": [-2.53, 1.46, 0.06], "O146": [1.11, -1.46, 2.5], "Si151": [0.54, -2.95, -1.25], "O216": [-1.04, -3.06, -0.94], "O134": [0.52, 1.31, 3.07], "Si177": [-2.72, 1.66, -1.51], "O186": [1.27, -3.33, 0.15], "O249": [-2.72, 0.26, -2.34], "O217": [-1.56, 2.65, -2.1], "O133": [-1.77, -0.83, 3.33], "O147": [3.28, 0.62, 2.57]}}, "change of HSE06's formation energy in a cell of twice the area, eV": 0.03, "higher_forms_without_the_electronic_search": {"r²SCAN": [{"eV_higher": 0.05, "net_spin_moment_mu_B": 0, "new_bonds_angstrom": {"Ga1–H250": 1.52}}, {"eV_higher": 0.26, "net_spin_moment_mu_B": 0, "new_bonds_angstrom": {"Ga12–O122": 1.95, "Si172–H250": 1.47}, "broken_bonds_angstrom": {"O122–Si172": 3.88}}, {"eV_higher": 1.28, "net_spin_moment_mu_B": 0, "new_bonds_angstrom": {"O134–Si172": 1.8, "O199–H250": 0.97}, "broken_bonds_angstrom": {"Ga5–O134": 3.86, "Ga5–O199": 3.43}}, {"eV_higher": 1.67, "net_spin_moment_mu_B": 0, "new_bonds_angstrom": {"Ga1–H250": 1.95, "O199–H250": 1.05}, "broken_bonds_angstrom": {"Ga1–O199": 2.73}}, {"eV_higher": 1.95, "net_spin_moment_mu_B": 0, "new_bonds_angstrom": {"Ga1–O106": 2.18, "O199–H250": 0.96}, "broken_bonds_angstrom": {"Ga1–O199": 2.91, "Ga5–O199": 2.75}}, {"eV_higher": 2.66, "net_spin_moment_mu_B": 0, "new_bonds_angstrom": {"Si177–H250": 1.52}}]}}], "agreement_of_the_functionals": {"formation_energies_of_one_sign": "3 of 3"}, "run_times": ["r²SCAN relaxation in our DFT code (249 atoms): 51 s on 16 vCPUs (AMD EPYC).", "search of the defect's forms with the learned potential PET-MAD, 2 runs (250 atoms): 629 to 729 s each on 16 vCPUs (AMD EPYC).", "r²SCAN single point with a search for lower states in our DFT code (249 atoms): 101 s on 16 vCPUs (AMD EPYC).", "r²SCAN rough single points on the proposed forms in our DFT code, 4 runs (250 atoms): 44 to 159 s each on 16 vCPUs (AMD EPYC 9755, Intel Xeon 6975P-C).", "r²SCAN relaxation in our DFT code, 28 runs (249 to 250 atoms): 12 to 24 s each on one H100.", "relaxations with a learned potential, and not DFT, 6 runs (250 atoms): 7 to 12 s each on one shared H100.", "r²SCAN single point with a search for lower states in our DFT code, 4 runs (250 atoms): 12 to 15 s each on one H100.", "HSE06 relaxation in our DFT code (249 atoms): 293 s on 16 vCPUs (AMD EPYC).", "HSE06 single point with a search for lower states in our DFT code (249 atoms): 37 s on one H200.", "HSE06 relaxation in our DFT code, 9 runs (250 to 499 atoms): 17 to 82 s each on one H100.", "HSE06 single point with a search for lower states in our DFT code, 5 runs (250 atoms): 36 to 115 s each on one H100.", "HISS single point with a search for lower states in our DFT code, 4 runs (249 to 250 atoms): 49 to 61 s each on one H100.", "TASK single point with a search for lower states in our DFT code, 3 runs (250 atoms): 12 to 15 s each on one H100.", "TASK single point with a search for lower states in our DFT code (249 atoms): 143 s on 16 vCPUs (AMD EPYC).", "HSE06 relaxation in our DFT code (498 atoms): 26 s on one H200."]}